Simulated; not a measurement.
{"formula": "AgHg2AlS4", "space_group": "I-42m", "property": "point defect", "of": {"defect": "S vacancy"}, "method": {"name": "r²SCAN supercell at one k-point, searched from several starting structures in PBEsol, corrected for its size, and set against HSE06's band edges", "program": "VASP 6.6.1, with our DFT code for the band edges and the permittivity, and pydefect 0.10.1 for the correction", "known_error": "Seven anion vacancies' levels were 0.6 eV from measured ones on average; formation energies were 0.5 eV off for Schottky and Frenkel pairs, nearly all in halides, and a like calculation of neutral oxygen vacancies was 0.8 eV off."}, "notes": ["Charges from +2 to 0 were calculated, in a supercell of 48 atoms whose images lie 10.8 Å apart. There, at one mean-value k-point, away from Γ, VASP relaxed seven defect structures with PBEsol, and then, with r²SCAN, the best at each charge that the defect held. A relaxation stops, often at its first step in the second functional, once it is predicted to gain under 4 meV more in the first or 8 meV in the second, and that gain is counted. One that runs out of steps may have up to 50 meV left. The size correction (after Kumagai and Oba) uses a static permittivity of 12.3 to 17.8 by axis.", "The remaining notes are on the crystal's structure and ground state.", "r²SCAN puts Cu's and Ag's filled d levels too high, so such a compound's gap is typically 0.6 to 1.1 eV too narrow, and can close."], "caution": "Some of these results are doubtful; see the notes after them.", "values": {"host_band_gap_eV": 1.57, "stable_charges": [2, 0], "further_charges_may_be_stable": true, "transition_levels": [{"charges": "+2/0", "above_valence_band_eV": 0.85, "below_conduction_band_eV": 0.72}], "formation_energy_with_fermi_level_at_valence_band_top_eV": {"+2": -0.3, "0": 1.4}, "formation_energy_with_fermi_level_in_mid_gap_eV": 1.27, "growth_for_these_energies": {"favours_the_defect": "most", "chemical_potentials_from_elements_at_0_K_eV": {"S": -0.48}, "in_equilibrium_with": ["the phases into which the crystal would decompose, in its place", "elemental Hg", "solid HgS from the Materials Project"]}, "opposite_growth": {"chemical_potentials_from_elements_at_0_K_eV": {"S": 0.0}, "in_equilibrium_with": ["the phases into which the crystal would decompose, in its place", "elemental S"], "adds_to_formation_energy_eV": 0.48}}, "structure": {"cell": {"a": 5.837, "c": 11.056}, "sites": [["Ag", "2a", 0, 0, 0], ["Hg", "4d", 0, 0.5, 0.25], ["Al", "2b", 0, 0, 0.5], ["S", "8i", 0.2283, 0.2283, 0.3865]], "relaxed_in": "r²SCAN", "starting_structure": "a calculated one, made by putting other elements into a structure from the Materials Project or the Crystallography Open Database and relaxing it with the learned potential PET-OMat"}, "ground_state": {"method": "r²SCAN", "program": "our DFT code", "energy_above_hull_meV_per_atom": 22, "magnetic_order": "none"}, "notes_on_the_results": {"notes": ["Aligned by the mean electrostatic potential, HSE06's valence-band top lies 0.49 eV below r²SCAN's, and its conduction-band bottom 0.21 eV above r²SCAN's, whose gap is 0.86 eV with the supercell's settings. These values leave out spin–orbit coupling, which narrows the ground state's gap by 0.03 eV. Unless it is said below, a deep level stays put while those edges move, so its depth changes by that edge's shift.", "The level (+2/0) takes more than one electron at once (negative U), and there the charge +1 lies 0.68 eV higher by a hydrogen-like estimate.", "At a charge of +2, its nearest Al (at first 2.26 Å away) moves about 0.7 Å outwards, its 2 nearest Hg (at first 2.56 Å away) move about 0.7 Å outwards, and its nearest Ag (at first 2.57 Å away) moves about 0.6 Å outwards. At a charge of 0, its nearest Al (at first 2.26 Å away) moves about 0.55 Å outwards, its 2 nearest Hg (at first 2.56 Å away) move about 0.8 Å inwards, and its nearest Ag (at first 2.57 Å away) moves about 0.3 Å inwards.", "These energies put the crystal 22 meV per atom above its competing phases of other formulas, which is within the functional's error, so it is taken as level with them, which narrows the chemical potentials' range or fixes them.", "No run was made at a negative charge, since the search stops where PBEsol shows no level of the defect's own for more electrons, so such a state isn't ruled out.", "With the Fermi level less than 0.15 eV above the valence-band top its energy is below zero, so it would form until it had pushed the Fermi level back."]}, "run_times": {"this_property": ["Our DFT code, HSE06 single point with band energies (8 atoms, 75 k-points, bands at 2 k-points): 39 s on 16 vCPUs (AMD EPYC).", "Our DFT code, r²SCAN single point with band energies (8 atoms, 5×5×5 k-mesh, bands at 4 k-points): 10 s on 4 vCPUs (AMD EPYC).", "Our DFT code, r²SCAN DFPT Γ-point phonons, permittivity and Born charges with their ground state (8 atoms, 147 k-points, 8×8×8 k-mesh for the density and further k-points of its own for the field's response): 38 s on 16 vCPUs (AMD EPYC).", "Our DFT code, r²SCAN DFPT Γ-point phonons with their ground state (8 atoms, 432 k-points): 45 s on 16 vCPUs (AMD EPYC).", "pydefect, finite-size charge corrections, 5 runs: 2 s each on 4 vCPUs, summing to 10 s.", "Its runs, timed or not, include those on the perfect crystal, and any on an element, but not those behind its hull of competing phases."]}}